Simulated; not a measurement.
{"material": "amorphous Zn₃₉Ga₃₁In₁₆Sn₁₄ oxide", "family": "amorphous oxide semiconductors", "design": {"base": "Zn", "second": "In", "second_percent": 16, "third": "Sn", "third_percent": 14, "fourth": "Ga", "fourth_percent": 31}, "nominal_atomic_percent": {"Ga": 13.05, "In": 6.74, "O": 57.89, "Sn": 5.89, "Zn": 16.42}, "method": "One cell of this glass, which learned potentials quenched from the melt and DFT then relaxed. One cell's values scatter about the glass's. Springs kept the hot anions from pairing. So fast a quench leaves more disorder than a real glass has, and the composition may really crystallise or unmix. VASP then calculated the cells in r²SCAN+rVV10 at one k-point, without spin. A cell counts as relaxed if no force is over 0.15 eV/Å. A learned potential proposes how the ions follow a strain or a field, and directions in which it slides are pinned. That can leave one cell's modulus a fifth too high. The moduli are Voigt's averages, an upper bound. Neighbours are counted within 1.32 times the cation's usual distance to its three nearest anions, and their means are over the cations. The mean bond length averages each kind of bond's median. The formation energy is from the elements' crystals and molecules, whose runs had their own cutoff and k-meshes, with no correction. The electrons' responses are plain r²SCAN's. ε∞ is from our DFT code, by perturbation theory on a 3×3×3 mesh, with the cells as VASP had relaxed them. The ions' part of κ is VASP's, with Born charges from a finite field at one k-point. The spectrum is VASP's, of independent electrons on a 3×3×3 mesh, with the empty bands raised by HSE06's shift. Tauc's line is fitted where α is 30,000 to 200,000 per cm, and no gap is given where it ends well below the cells' lowest transitions. The index is at 633 nm, from our DFT code's ε∞, with that spectrum's dispersion.", "check_against_measurements": {"summary": "Against measurements on dense films and bulk glasses of oxides and oxynitrides, this method's mean error, and its root-mean-square error in a change, were: density 1% low and 5% (45 cases); Young's modulus 18% low and 21% (29 cases); index 1% high and 3% (34 cases); dielectric constant κ 3% low and 37% (76 cases); Tauc gap 13% low and 23% (31 cases, and 1 with no value). Over amorphous materials of all sorts, they were 1% high and 2% for 50 bond lengths, and 1% high and 13% for 53 coordination numbers. No formation energy or thermal conductivity was compared. Those cases had ε∞ from VASP's finite field at one k-point, so the index and κ with our DFT code's ε∞ haven't been compared with measurements.", "properties": {"density": {"bar": "met", "least_change_taken_as_resolved": "12%"}, "Young's modulus": {"bar": "missed, with an error in a change of 21% (23% among films), against a bar of 11% and 64% for predicting no change", "least_change_taken_as_resolved": "26%"}, "refractive index": {"bar": "missed, with an error in a change of 4.1% among films, against a bar of 3.5% and 19% for predicting no change", "least_change_taken_as_resolved": "7%"}, "dielectric constant κ": {"bar": "missed, with an error in a change of 37% (45% among films), against a bar of 15% and 90% for predicting no change", "least_change_taken_as_resolved": "57%"}, "mean bond length": {"bar": "missed, with an error in a change of 2.7% among films, against a bar of 2% and 22% for predicting no change", "least_change_taken_as_resolved": "4%"}, "mean coordination number": {"bar": "missed, with an error in a change of 13% (15% among films), against a bar of 10% and 69% for predicting no change", "least_change_taken_as_resolved": "17%"}}}, "atoms_in_the_cell": {"Ga": 13, "In": 7, "O": 59, "Sn": 6, "Zn": 17}, "density_g_per_cm3": 6.075, "youngs_modulus_gpa": 122.389, "mean_coordination": 4.953, "mean_bond_length_angstrom": 2.021, "formation_energy_ev_per_atom": -1.77, "static_dielectric_constant": 14.721, "refractive_index": 2.096, "bulk_modulus_gpa": 108.634, "shear_modulus_gpa": 46.634, "electronic_dielectric_constant": 4.184, "hse06_gap_between_levels_at_gamma_ev": 2.199, "failures": [], "structure_from_the_learned_potential": {"cubic_cell_side_angstrom": 10.747, "positions_angstrom": {"Ga": [[1.46, 0.676, 5.497], [9.538, 4.167, 2.183], [6.686, 4.577, 0.281], [3.168, 1.338, 10.219], [8.153, 9.569, 1.649], [4.125, 1.997, 6.922], [7.958, 7.081, 6.639], [2.806, 5.395, 3.732], [9.258, 1.269, 3.344], [3.69, 2.376, 3.764], [5.411, 5.114, 6.057], [8.577, 2.16, 10.733], [2.729, 6.294, 7.002]], "In": [[3.634, 4.274, 9.024], [5.954, 1.421, 2.01], [7.584, 6.542, 3.528], [8.898, 4.446, 8.66], [8.706, 6.888, 0.268], [10.72, 7.515, 8.304], [9.722, 9.499, 5.002]], "O": [[4.816, 3.045, 2.434], [2.394, 3.691, 3.141], [1.84, 0.371, 9.307], [10.369, 5.596, 1.382], [5.887, 9.585, 5.782], [4.642, 0.682, 0.418], [9.077, 5.055, 3.727], [6.684, 9.997, 9.221], [2.05, 4.646, 7.617], [0.558, 8.836, 3.454], [2.43, 5.278, 10.566], [7.822, 0.893, 1.251], [3.706, 2.223, 8.698], [10.538, 3.747, 5.389], [7.368, 3.125, 9.647], [7.406, 5.78, 9.683], [1.25, 6.334, 4.027], [3.759, 5.744, 5.384], [6.746, 6.12, 1.526], [8.562, 10.516, 6.692], [2.341, 2.575, 0.516], [6.758, 4.839, 4.868], [4.155, 9.806, 8.804], [10.219, 2.44, 2.287], [8.752, 7.636, 5.081], [5.764, 7.467, 3.78], [3.559, 8.851, 1.267], [8.564, 10.292, 3.336], [3.716, 5.998, 2.257], [7.968, 2.093, 4.412], [10.605, 9.567, 8.629], [5.828, 1.258, 6.923], [10.107, 6.03, 9.555], [5.178, 0.973, 3.956], [2.295, 0.869, 3.63], [8.84, 7.747, 2.232], [3.161, 0.3, 6.434], [8.058, 3.64, 1.209], [0.978, 9.678, 6.143], [8.918, 9.027, 10.735], [1.822, 8.224, 9.28], [8.562, 7.957, 8.102], [0.899, 6.876, 6.594], [8.416, 2.881, 7.127], [5.046, 7.535, 10.49], [0.747, 1.669, 7.049], [4.971, 4.28, 10.639], [6.286, 9.218, 1.491], [3.228, 8.127, 6.606], [8.882, 5.46, 6.76], [5.201, 3.844, 7.326], [10.246, 3.272, 9.912], [1.095, 10.677, 1.252], [3.989, 6.264, 8.406], [3.196, 2.757, 5.535], [3.29, 8.898, 4.012], [6.143, 6.752, 6.833], [9.297, 0.933, 9.518], [10.445, 0.797, 4.743]], "Sn": [[5.071, 7.413, 1.902], [2.2, 9.722, 2.567], [8.633, 9.905, 8.776], [2.381, 9.638, 7.831], [8.483, 3.867, 5.343], [5.151, 9.59, 10.557]], "Zn": [[5.646, 10.118, 7.581], [3.097, 7.038, 10.105], [1.755, 8.113, 5.07], [6.837, 0.605, 5.29], [0.632, 4.786, 10.542], [10.698, 7.086, 2.72], [1.414, 3.396, 6.364], [4.928, 7.883, 5.488], [0.67, 9.832, 10.367], [5.834, 6.632, 8.864], [1.36, 2.001, 2.052], [0.355, 1.689, 9.011], [9.609, 1.401, 6.593], [4.274, 10.301, 4.875], [10.717, 5.657, 5.392], [6.62, 2.58, 8.022], [3.536, 4.148, 1.27]]}}, "structure_relaxed_by_dft": {"cubic_cell_side_angstrom": 10.697, "positions_angstrom": {"Ga": [[1.472, 0.689, 5.456], [9.505, 4.156, 2.188], [6.653, 4.545, 0.292], [3.167, 1.311, 10.18], [8.14, 9.522, 1.657], [4.111, 1.985, 6.882], [7.908, 7.06, 6.61], [2.785, 5.362, 3.706], [9.206, 1.258, 3.302], [3.683, 2.367, 3.738], [5.372, 5.079, 6.028], [8.586, 2.153, 0.011], [2.689, 6.26, 6.979]], "In": [[3.589, 4.242, 9.001], [5.984, 1.465, 2.032], [7.548, 6.512, 3.51], [8.854, 4.411, 8.615], [8.67, 6.864, 0.249], [10.653, 7.47, 8.249], [9.703, 9.454, 4.982]], "O": [[4.831, 3.081, 2.439], [2.361, 3.66, 3.097], [1.816, 0.343, 9.304], [10.314, 5.586, 1.36], [5.882, 9.504, 5.754], [4.648, 0.702, 0.465], [9.058, 5.058, 3.734], [6.666, 9.985, 9.197], [2.001, 4.616, 7.616], [0.554, 8.802, 3.403], [2.424, 5.275, 10.537], [7.844, 0.884, 1.29], [3.681, 2.199, 8.659], [10.469, 3.702, 5.346], [7.341, 3.088, 9.628], [7.381, 5.739, 9.635], [1.234, 6.308, 3.991], [3.719, 5.717, 5.361], [6.72, 6.094, 1.52], [8.514, 10.472, 6.638], [2.322, 2.586, 0.472], [6.713, 4.807, 4.827], [4.123, 9.768, 8.778], [10.172, 2.423, 2.229], [8.746, 7.589, 5.063], [5.74, 7.439, 3.772], [3.537, 8.827, 1.237], [8.498, 10.226, 3.372], [3.697, 5.991, 2.244], [7.901, 2.094, 4.349], [10.57, 9.536, 8.502], [5.812, 1.226, 6.888], [10.061, 5.987, 9.499], [5.168, 0.975, 3.936], [2.307, 0.86, 3.592], [8.793, 7.72, 2.212], [3.152, 0.288, 6.412], [8.0, 3.613, 1.253], [0.975, 9.626, 6.074], [8.979, 9.01, 10.684], [1.774, 8.171, 9.263], [8.481, 7.92, 8.104], [0.864, 6.832, 6.536], [8.369, 2.85, 7.101], [5.047, 7.509, 10.443], [0.766, 1.654, 7.034], [4.942, 4.252, 10.582], [6.28, 9.172, 1.482], [3.188, 8.098, 6.599], [8.82, 5.427, 6.731], [5.169, 3.801, 7.293], [10.196, 3.257, 9.895], [1.043, 10.652, 1.254], [3.964, 6.222, 8.371], [3.15, 2.743, 5.501], [3.287, 8.856, 3.975], [6.099, 6.71, 6.8], [9.288, 0.921, 9.476], [10.407, 0.819, 4.704]], "Sn": [[5.06, 7.39, 1.894], [2.189, 9.694, 2.536], [8.6, 9.88, 8.708], [2.325, 9.604, 7.816], [8.42, 3.832, 5.318], [5.136, 9.565, 10.516]], "Zn": [[5.615, 10.038, 7.548], [3.092, 7.028, 10.077], [1.757, 8.063, 5.024], [6.854, 0.565, 5.276], [0.641, 4.769, 10.488], [10.66, 7.066, 2.667], [1.382, 3.395, 6.331], [4.869, 7.827, 5.47], [0.565, 9.765, 10.337], [5.806, 6.586, 8.827], [1.353, 1.997, 2.011], [0.392, 1.705, 8.998], [9.593, 1.401, 6.562], [4.271, 10.25, 4.858], [10.609, 5.64, 5.319], [6.582, 2.532, 8.016], [3.516, 4.147, 1.264]]}}, "run_times": ["r²SCAN response to a field in our DFT code, 4 runs (100 to 102 atoms): 30 to 32 s each on one H100."]}